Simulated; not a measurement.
{"formula": "CsEuAsS3", "space_group": "P2_1/c", "property": "refractive index and optical absorption", "method": {"name": "r²SCAN+rVV10 by independent particles, moved to HSE06's gap, without excitons, local fields, phonons or spin–orbit coupling", "program": "dft", "known_error": "We have no test on magnets, and in our tests on 54 other crystals with direct gaps over 1.2 eV, it missed the refractive index measured below the gap by 3% on average."}, "notes": ["The onsets share the error of HSE06's gap. In our tests on three rock-salt chalcogenides of divalent europium, HSE06's gap was 1 to 1.5 eV narrower than the measured one, and we have no test on its other compounds.", "Coordinates of k are in the reciprocal axes of the conventional cell.", "The remaining notes are on the crystal's structure and ground state.", "r²SCAN can make the volume of a compound of divalent Eu 5% too small.", "r²SCAN puts europium's filled 4f states too high, so the real gap may be much wider than r²SCAN's.", "r²SCAN+rVV10 can choose the wrong magnetic order, or give one to a crystal that really has none."], "caution": "The crystal's structure or ground state is in some doubt; see the notes after the results.", "structure": {"cell": {"a": 9.391, "b": 8.35, "c": 8.78, "beta": 104.39}, "sites": [["Cs", "4e", 0.0907, 0.0735, 0.2234], ["Eu", "4e", 0.4388, 0.7199, 0.464], ["As", "4e", 0.2868, 0.0481, 0.6508], ["S", "4e", 0.1819, 0.6893, 0.0771], ["S", "4e", 0.2657, 0.0805, 0.898], ["S", "4e", 0.4697, 0.0219, 0.2845]], "relaxed_in": "r²SCAN+rVV10", "starting_structure": "a measured one from the Crystallography Open Database"}, "values": {"refractive_index_at_long_wavelengths": 2.25, "electronic_permittivity": 5.05, "refractive_index_at_589_nm": 2.68, "refractive_index_at_589_nm_by_polarisation": {"nearly perpendicular to the bc plane": 2.43, "at 7° from c": 2.74, "along b": 2.84}, "birefringence_at_long_wavelengths": 0.057, "birefringence_at_589_nm": 0.411, "abbe_number": null, "onset_of_direct_absorption_at_1_per_μm_eV": 2.1, "onset_above_band_gap_eV": 0.03, "onset_of_direct_absorption_at_10_per_μm_eV": 2.26, "direct_absorption_at_589_nm_per_μm": 1.0, "efficiency_of_an_ideal_solar_cell_0.5_μm_thick_by_direct_absorption_percent": 20.2}, "ground_state": {"method": "r²SCAN+rVV10", "program": "dft", "energy_above_hull_meV_per_atom": 12, "magnetic_order": "ferromagnetic", "kind_of_order_is_decided_in_this_method": false}, "notes_on_the_results": {"notes": ["Every transition is moved up by 1.62 eV, which makes the least direct gap 2.10 eV, as in HSE06. That is also its band gap, to within 0.02 eV.", "The transition across r²SCAN+rVV10's least direct gap, at a point near k = (0.39, 0.23, 0.14), is weak: its Kane energy 2|p|²/m is 0.08 eV, as a mean over polarisations. That is summed over the 28 transitions within about 0.03 eV of the lowest. No transition at that point up to 3.0 eV higher has a mean Kane energy of 1 eV.", "The polarisations' onsets lie close together: their spread, from where one reaches 1 per μm to where all do, is 0.07 eV.", "Up to 9 eV, the mean ε₂, smoothed, has peaks of 2.1 at 2.3 eV and 9.0 at 8.4 eV.", "Light of 589 nm lies above the direct gap, so the index there is the real part of a complex one, which we haven't tested and which can change fast with the wavelength. The mean index doesn't rise from 656 nm to 486, where it is 2.44 and 2.32, so it has no Abbe number.", "Sunlight (AM1.5G) offers 12.9 mA/cm² above the band gap of 2.08 eV, of which a film 500 nm thick on a mirror, with no reflection at its front, absorbs 12.4. With only the radiative loss of a perfect absorber with that gap, a film's efficiency would be 20.2%. That is as uncertain as the absorption near the edge.", "The shift exceeds the gap that it corrects, so the strength of the absorption near the edge is uncertain. Where that absorption is strong, the index is uncertain too, even at long wavelengths. In a magnet one shift for all transitions is crude, and those within an ion's own shell, which colour many such crystals, are missing. Local fields, which are strong in a molecule or a molecular ion, would lower the index most along its bonds, and can halve the birefringence. r²SCAN+rVV10 misplaces the f levels of Eu, so the transitions from or to them are unreliable.", "The remaining notes are on the crystal's structure and ground state.", "The magnetic order is undecided, since the lowest states are too close to rank with confidence."]}, "run_times": {"this_property": ["HSE06 single point with band energies (24 atoms, 12 k-points, bands at 8 k-points, spin-polarised): 96 s on 32 vCPUs (AMD EPYC).", "r²SCAN+rVV10 single point with independent-particle optics, 2 runs (24 atoms, 60 k-points, spin-polarised): 2.9 min (1 k-point for the optics, 79 empty bands) and 44 min (167 empty bands) on 16 vCPUs (AMD EPYC).", "Together these used 13 vCPU-hours."]}}